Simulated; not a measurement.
{"material": "amorphous CaMgSi₂O₆", "defect": "Fe in place of Mg", "method": "These results are calculated by density functional theory, in the hybrid HSE06 unless a key names another functional. The film is modelled by 6 periodic cells, with no surface, which were chosen from 8 for a low energy, a wide gap and few dangling bonds. First the learned potential PET-MAD-S 1.6 quenched them from the melt at about 70 K/ps, with springs to keep hot anions from pairing. r²SCAN then aged each by keeping whichever of over 100 local disturbances lowered it, and r²SCAN+rVV10 relaxed it to zero stress. Plain r²SCAN then relaxed its atoms once more. Each site is a random Mg atom of a cell. The film only relaxes about the defect, and isn't melted or annealed with it, so an impurity that was there during growth may be bonded otherwise. Our plane-wave PAW DFT code relaxed each charge at fixed volume and spin, first in r²SCAN (500 eV) from distorted starts and from the neighbouring charges' structures, and then in HSE06 (450 eV) from the best of those, at the k-point (¼, ¼, ¼), with Γ too for the band edges. Spin–orbit coupling and zero-point motion are left out. Charged cells have Kumagai and Oba's correction, and vertical levels that of Gake et al., both in our own code, with the film's dielectric constants from perturbation theory in r²SCAN, at Γ in one to three of its cells.", "known_error": "In our tests, mostly on vacancies, H and main-group guests in oxides and nitrides, a site's thermodynamic level in HSE06 moved by 0.05 eV in VASP at the same structures (root mean square), by 0.2 in a cell four times as large, and by 0.2 with 60% more starts, which moved a mean of six sites by 0.1. Most hardly moved, and a few by 1 eV or more. Those starts moved HSE06's vertical levels by 0.4 eV, and formation energies in both HSE06 and r²SCAN by 0.2, apart from two sites in Si₃N₄. Where we compared them, HSE06's gaps of such cells lay from about 1.5 eV under measured ones (SiO₂ and AlN) to about 1 over (Nb₂O₅), so whether a level near an edge is in a real film's gap isn't settled.", "check_against_measurements": "In HSE06, eleven vertical levels in amorphous oxides were 0.9 eV from measured absorption, photoemission and detrapping energies (root mean square), which misses our bar of 0.6, though an absorption also has the attraction that these leave out. The error in a change was 1.2 eV, against 2.1 for predicting none. HSE06's thermodynamic levels in two silicate glasses failed against redox potentials in melts: under 80% of pairs were in order, and changes were worse than predicting none. A melt compensates each charge and these cells don't, and the errors follow the defect's charge, by about 1 eV for each unit.", "warnings": ["Some of these results are doubtful; see the notes after them."], "definitions": "A level is the Fermi level at which two relaxed charges are equal in energy, whatever barrier lies between them. A vertical level keeps the atoms of its first charge, and has no attraction between electron and hole. Each method's edges are its own highest filled and lowest empty levels of the same cell with nothing added. They can be tail states, and they and the film's own traps can lie on the miscoordinated atoms that a fast quench leaves. U is the level at which a charge gains an electron less that at which it loses one. It is given only at sites where every carrier is on or beside the defect, and the spin on the Fe changes in both steps with no bond between anions made or broken, so its mean needn't be the difference of the mean levels. A carrier counts as spread if under about half of it lies in a sphere of 15 atoms' volume. So small a cell can't hold a shallow, hydrogen-like state. A state with no unpaired electron is spin-restricted. Each method has its own state of each charge, which is the lowest that it found, except that one with a spread carrier has to be 0.7 eV lower to count, and one with a carrier trapped elsewhere 0.5 eV. Charges that weren't tried can be lower, as the film itself can trap further carriers. A bond is any contact within 0.45 Å of the covalent radii's sum that no third atom bridges at over 80°. Formation energies have the Fermi level at the method's own valence edge, and exchange atoms with bcc Fe and hcp Mg. They leave out what the glass itself gained, where undoing the defect shows a gain. If the Fe held all the change, its formal valence would be the charge plus 2. An atom's spin or share is that in its Voronoi cell.", "charges_tried": ["+2", "+1", "0", "−1"], "site": "5 of 6", "place_angstrom": [3.55, 5.01, 6.88], "bonds_of_the_Mg_that_was_there_in_r2scan": "O at 1.93, O at 1.97, O at 2.04, O at 2.04 Å", "the_host_cells_atoms_by_number_of_bonds_in_r2scan": {"Ca": {"4": 1, "5": 4, "6": 5, "7": 1}, "Mg": {"4": 6, "5": 5}, "O": {"2": 14, "3": 38, "4": 14}, "Si": {"4": 22}}, "structure_before_relaxing_made_from_the_r2scan_host": {"lattice_angstrom": [[11.967, 0.106, -0.115], [0.1, 10.914, -0.026], [-0.113, -0.025, 11.559]], "positions_angstrom": {"Ca1": [10.68, 0.84, 4.93], "Ca2": [10.38, 6.93, 8.04], "Ca3": [8.0, 7.11, 5.11], "Ca4": [2.6, 7.71, 8.1], "Ca5": [9.74, 2.95, 8.78], "Ca6": [11.93, 10.57, 9.43], "Ca7": [3.13, 4.91, -0.51], "Ca8": [3.09, 10.17, 3.63], "Ca9": [3.44, 1.02, 0.13], "Ca10": [1.26, 2.29, 2.52], "Ca11": [7.05, 3.71, 0.13], "Mg12": [3.2, 10.95, 8.51], "Mg13": [5.97, 0.46, 1.92], "Mg14": [1.78, 2.19, 5.85], "Mg15": [9.65, 5.8, 11.18], "Mg16": [6.1, 4.9, 3.66], "Mg17": [6.27, 10.12, 4.86], "Mg18": [2.05, 7.21, 5.06], "Mg19": [8.3, 3.96, 5.83], "Mg20": [7.77, 0.55, 7.59], "Mg21": [0.62, 7.29, 11.26], "O22": [2.12, 6.47, 0.74], "O23": [6.1, 7.98, 6.57], "O24": [10.55, 4.26, 2.96], "O25": [1.49, 3.61, 9.68], "O26": [10.66, 9.17, 8.33], "O27": [1.07, 6.66, 6.7], "O28": [7.31, 2.41, 7.1], "O29": [11.46, 9.52, 5.84], "O30": [1.91, 4.2, 6.29], "O31": [4.59, 0.1, 9.98], "O32": [2.9, 1.54, 4.2], "O33": [6.42, 5.84, 8.71], "O34": [1.98, 8.71, 2.14], "O35": [8.31, 2.87, 2.39], "O36": [10.97, 4.6, 10.25], "O37": [9.15, 8.69, 1.79], "O38": [3.12, 3.25, 1.27], "O39": [11.46, 5.18, 5.25], "O40": [9.89, 3.03, 5.29], "O41": [0.36, 2.76, 4.46], "O42": [8.95, 1.5, 0.33], "O43": [0.95, 6.22, 9.69], "O44": [8.2, 5.08, 3.82], "O45": [7.08, 10.7, 11.12], "O46": [5.89, 6.64, 4.38], "O47": [4.18, 9.32, 7.85], "O48": [6.55, 9.13, 1.92], "O49": [1.08, 9.21, 11.2], "O50": [11.73, 1.9, 8.66], "O51": [10.8, 7.52, 0.08], "O52": [6.33, 10.57, 6.73], "O53": [4.3, 7.61, 1.7], "O54": [8.78, 5.07, 1.12], "O55": [9.37, 8.07, 6.44], "O56": [4.69, 8.96, 4.64], "O57": [5.39, 0.65, 3.81], "O58": [2.53, 6.46, 3.4], "O59": [1.98, 9.09, 5.3], "O60": [5.54, 4.67, 1.69], "O61": [5.01, 3.85, 7.72], "O62": [3.73, 5.74, 8.77], "O63": [2.35, 1.84, 7.76], "O64": [3.76, 6.78, 6.05], "O65": [5.07, 4.19, 10.42], "O66": [8.1, 4.1, 9.81], "O67": [4.42, 10.3, 1.46], "O68": [1.59, 0.3, 1.57], "O69": [5.44, 2.1, 1.11], "O70": [6.6, 9.35, 8.93], "O71": [1.49, 9.81, 7.85], "O72": [7.96, 0.22, 2.34], "O73": [9.69, 9.98, 11.12], "O74": [11.76, 4.79, 7.79], "O75": [4.74, 3.21, 3.48], "O76": [10.44, 1.24, 2.68], "O77": [5.33, 8.7, 11.15], "O78": [1.85, 0.92, 10.04], "O79": [4.78, 2.12, 5.92], "O80": [8.83, 6.58, 9.59], "O81": [9.38, 10.84, 6.54], "O82": [0.83, 0.53, 5.78], "O83": [6.37, 4.15, 5.5], "O84": [8.7, 5.12, 7.4], "O85": [11.53, 9.66, 1.51], "O86": [8.68, 0.86, 9.35], "O87": [7.88, 9.22, 4.13], "Si88": [1.13, 9.75, 1.18], "Si89": [5.02, 7.55, 5.34], "Si90": [1.34, 2.06, 9.0], "Si91": [8.97, 4.41, 2.56], "Si92": [5.87, 9.97, 10.25], "Si93": [5.93, 3.07, 6.6], "Si94": [0.62, 5.13, 6.54], "Si95": [7.99, 5.42, 8.86], "Si96": [8.51, 0.27, 10.81], "Si97": [5.75, 9.29, 7.52], "Si98": [1.03, 9.93, 6.27], "Si99": [5.13, 4.92, 9.01], "Si100": [0.3, 4.76, 9.48], "Si101": [9.05, 1.46, 1.98], "Si102": [7.99, 9.47, 2.58], "Si103": [4.65, 3.35, 1.82], "Si104": [5.11, 8.87, 1.17], "Si105": [4.47, 1.86, 4.36], "Si106": [11.04, 3.81, 4.46], "Si107": [10.33, 8.93, 0.7], "Si108": [10.13, 9.44, 6.83], "Si109": [2.72, 7.21, 2.03], "Fe110": [3.55, 5.01, 6.88]}}, "gap_in_hse06_ev": 5.66, "gap_in_r2scan_ev": 4.55, "levels": [{"charges": "+2/+1", "above_valence_edge_in_hse06_ev": 0.31, "below_conduction_edge_in_hse06_ev": 5.35, "above_valence_edge_in_r2scan_ev": -0.37, "notes_on_hse06": ["Here a carrier lies mainly on the film's atoms beyond the defect's first neighbours at charge +2, in a trap that the film has anyway or that the defect made."]}, {"charges": "+1/0", "above_valence_edge_in_hse06_ev": 1.97, "below_conduction_edge_in_hse06_ev": 3.69, "above_valence_edge_in_r2scan_ev": 1.43}, {"charges": "0/−1", "above_valence_edge_in_hse06_ev": 5.21, "below_conduction_edge_in_hse06_ev": 0.44, "above_valence_edge_in_r2scan_ev": 4.11}], "vertical_levels": [{"from_charge": "+1", "to_charge": "0", "above_valence_edge_in_hse06_ev": 3.82, "below_conduction_edge_in_hse06_ev": 1.84}, {"from_charge": "0", "to_charge": "+1", "above_valence_edge_in_hse06_ev": 0.3, "below_conduction_edge_in_hse06_ev": 5.36}, {"from_charge": "0", "to_charge": "−1", "above_valence_edge_in_hse06_ev": 6.34, "below_conduction_edge_in_hse06_ev": -0.68, "notes_on_hse06": ["Here it lies within the conduction band."]}, {"from_charge": "−1", "to_charge": "0", "above_valence_edge_in_hse06_ev": 3.84, "below_conduction_edge_in_hse06_ev": 1.81}], "u_by_charge_in_hse06_ev": {"0": 3.24}, "states_in_hse06": [{"charge": "+2", "unpaired_electrons": 6, "carriers": "some trapped elsewhere in the film", "lowest_of_the_charges_tried_at_fermi_levels": "below 0.31 eV", "formation_energy_in_r2scan_ev": 2.31, "correction_included_in_hse06_ev": 0.91, "bonds_of_the_added_Fe": "O at 1.87, O at 1.88, O at 1.90, O at 1.91 Å", "atoms_with_most_spin": [{"atom": "Fe110", "spin": 4.25}, {"atom": "O63", "spin": 0.51, "from_the_added_atom_angstrom": 3.9, "bonds": "Si at 1.67, Mg at 2.02, Mg at 2.44 Å"}, {"atom": "O82", "spin": 0.44, "from_the_added_atom_angstrom": 5.3, "bonds": "Si at 1.65, Mg at 1.97, Ca at 2.43 Å"}, {"atom": "O62", "spin": 0.2, "from_the_added_atom_angstrom": 1.9, "bonds": "Si at 1.65, Fe at 1.88, Ca at 2.47 Å"}], "other_minima": [{"uncorrected_energy_over_this_in_hse06_ev": 0.0, "unpaired_electrons": 4}], "unpaired_electrons_tried_in_either_method": [0, 2, 4, 6], "starts": {"HSE06": 4, "r²SCAN": 24}, "largest_force_ev_per_angstrom": 0.024, "relaxed_positions_of_atoms_that_moved_over_0.15_angstrom": {"Ca2": [10.2, 6.86, 8.09], "Ca3": [8.13, 7.17, 4.88], "Ca4": [2.68, 7.59, 8.23], "Ca5": [9.74, 2.96, 9.12], "Ca6": [11.89, 10.42, 9.46], "Ca7": [2.98, 4.83, -0.27], "Ca8": [3.2, 10.15, 3.48], "Ca10": [1.03, 2.16, 2.43], "Ca11": [6.85, 3.9, 0.28], "Mg12": [3.23, 10.81, 8.6], "Mg14": [1.81, 2.32, 5.69], "Mg15": [9.5, 5.81, 11.23], "Mg16": [5.88, 4.91, 3.74], "Mg18": [2.09, 7.5, 5.06], "O22": [2.02, 6.4, 0.91], "O24": [10.43, 4.33, 3.09], "O27": [1.21, 6.77, 6.65], "O28": [7.19, 2.42, 6.62], "O29": [11.54, 9.66, 5.83], "O30": [2.08, 4.33, 6.13], "O33": [6.33, 5.51, 8.62], "O36": [10.99, 4.8, 10.16], "O38": [2.98, 3.16, 1.38], "O42": [9.1, 1.44, 0.27], "O43": [1.23, 6.15, 9.79], "O44": [7.97, 4.79, 4.01], "O50": [11.61, 1.78, 8.89], "O54": [8.64, 5.19, 1.32], "O55": [9.52, 7.98, 6.28], "O58": [2.64, 6.59, 3.53], "O59": [2.03, 9.4, 5.27], "O60": [5.29, 4.71, 1.81], "O61": [5.15, 3.14, 8.23], "O62": [3.77, 5.38, 8.34], "O63": [2.05, 1.85, 7.64], "O64": [3.82, 6.94, 6.02], "O65": [4.87, 4.34, 10.55], "O66": [8.08, 4.12, 10.07], "O74": [11.98, 4.87, 7.76], "O79": [4.56, 1.95, 5.97], "O80": [8.63, 6.57, 9.61], "O82": [0.79, 0.73, 6.26], "O83": [5.43, 4.35, 5.92], "O84": [8.71, 4.88, 7.59], "Si89": [5.14, 7.65, 5.33], "Si90": [1.2, 2.0, 9.07], "Si91": [8.85, 4.36, 2.67], "Si93": [5.66, 2.91, 6.71], "Si94": [0.77, 5.25, 6.49], "Si95": [7.9, 5.3, 8.96], "Si98": [1.08, 10.01, 6.4], "Si99": [5.05, 4.59, 9.0], "Si103": [4.51, 3.32, 1.93], "Fe110": [3.79, 5.13, 6.47]}}, {"charge": "+1", "unpaired_electrons": 5, "carriers": "on or beside the defect", "lowest_of_the_charges_tried_at_fermi_levels": "above 0.31 eV and below 1.97 eV", "formation_energy_in_r2scan_ev": 1.93, "correction_included_in_hse06_ev": 0.27, "bonds_of_the_added_Fe": "O at 1.88, O at 1.88, O at 1.90, O at 1.91 Å", "atoms_with_most_spin": [{"atom": "Fe110", "spin": 4.25}, {"atom": "O62", "spin": 0.2, "from_the_added_atom_angstrom": 1.9, "bonds": "Si at 1.65, Fe at 1.88, Ca at 2.58 Å"}, {"atom": "O64", "spin": 0.16, "from_the_added_atom_angstrom": 1.9, "bonds": "Si at 1.65, Fe at 1.88, Mg at 2.06, Ca at 2.56 Å"}, {"atom": "O83", "spin": 0.16, "from_the_added_atom_angstrom": 1.9, "bonds": "Si at 1.66, Fe at 1.91, Mg at 2.26 Å"}], "unpaired_electrons_tried_in_either_method": [1, 3, 5], "starts": {"HSE06": 1, "r²SCAN": 14}, "largest_force_ev_per_angstrom": 0.037, "relaxed_positions_of_atoms_that_moved_over_0.15_angstrom": {"Ca2": [10.25, 6.85, 8.15], "Ca3": [8.1, 7.16, 4.92], "Ca5": [9.8, 2.96, 9.11], "Ca7": [3.01, 4.83, -0.29], "Ca10": [1.13, 2.16, 2.52], "Ca11": [6.88, 3.89, 0.3], "Mg15": [9.53, 5.81, 11.27], "Mg16": [5.88, 4.9, 3.79], "Mg18": [2.03, 7.37, 5.04], "Mg19": [8.38, 3.87, 5.95], "O22": [2.04, 6.41, 0.86], "O24": [10.43, 4.34, 3.11], "O25": [1.45, 3.55, 9.82], "O28": [7.22, 2.44, 6.64], "O30": [2.07, 4.3, 6.18], "O33": [6.37, 5.52, 8.63], "O36": [11.0, 4.79, 10.21], "O38": [3.02, 3.17, 1.4], "O42": [9.08, 1.45, 0.28], "O43": [1.2, 6.17, 9.77], "O44": [7.98, 4.79, 4.04], "O50": [11.69, 1.86, 8.8], "O54": [8.66, 5.19, 1.35], "O59": [2.0, 9.24, 5.23], "O60": [5.33, 4.71, 1.84], "O61": [5.21, 3.16, 8.25], "O62": [3.8, 5.41, 8.37], "O65": [4.92, 4.37, 10.57], "O66": [8.1, 4.09, 10.08], "O74": [11.97, 4.82, 7.81], "O79": [4.64, 1.93, 5.99], "O80": [8.66, 6.55, 9.66], "O82": [0.69, 0.59, 5.88], "O83": [5.43, 4.35, 5.94], "O84": [8.76, 4.86, 7.62], "Si91": [8.86, 4.36, 2.7], "Si93": [5.69, 2.92, 6.73], "Si95": [7.94, 5.28, 8.99], "Si99": [5.09, 4.61, 9.02], "Si103": [4.54, 3.32, 1.94], "Fe110": [3.76, 5.1, 6.52]}}, {"charge": "0", "unpaired_electrons": 4, "carriers": "on or beside the defect", "lowest_of_the_charges_tried_at_fermi_levels": "above 1.97 eV and below 5.21 eV", "formation_energy_in_r2scan_ev": 3.37, "bonds_of_the_added_Fe": "O at 1.93, O at 1.96, O at 2.10, O at 2.12 Å", "atoms_with_most_spin": [{"atom": "Fe110", "spin": 3.7}], "unpaired_electrons_tried_in_either_method": [0, 2, 4], "starts": {"HSE06": 1, "r²SCAN": 15}, "largest_force_ev_per_angstrom": 0.022}, {"charge": "−1", "unpaired_electrons": 3, "carriers": "on or beside the defect", "lowest_of_the_charges_tried_at_fermi_levels": "above 5.21 eV", "formation_energy_in_r2scan_ev": 7.48, "correction_included_in_hse06_ev": 0.17, "bonds_of_the_added_Fe": "O at 1.93, O at 2.17, O at 2.18, O at 2.29 Å", "atoms_with_most_spin": [{"atom": "Fe110", "spin": 2.98}], "other_minima": [{"uncorrected_energy_over_this_in_hse06_ev": 0.26, "unpaired_electrons": 5, "carriers": "some trapped elsewhere in the film"}], "unpaired_electrons_tried_in_either_method": [1, 3, 5], "starts": {"HSE06": 2, "r²SCAN": 15}, "largest_force_ev_per_angstrom": 0.026, "relaxed_positions_of_atoms_that_moved_over_0.15_angstrom": {"Ca4": [2.65, 7.56, 8.02], "O27": [0.89, 6.69, 6.63], "O30": [1.8, 4.19, 6.1], "O39": [11.34, 5.11, 5.3], "O61": [5.08, 3.81, 7.86], "O62": [3.86, 5.82, 8.94], "Fe110": [3.34, 4.84, 7.07]}}], "notes_on_the_results": {"warnings": ["HSE06 often shares a hole between two O in silica, as at five of our six sites of Al there, where spin resonance finds it on one."]}}